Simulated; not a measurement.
{"formula": "Rb2U3NpO12", "space_group": "C2/m", "property": "relaxed structure and formation energy", "method": {"name": "r²SCAN+U (U = 1 eV on uranium and 1 eV on Np)", "program": "dft", "known_error": "On 18 oxides and halides of Np and Pu in our tests, each left out of the fit of its elements' energies, it missed measured formation enthalpies by 0.04 eV per atom on average, but, partly against estimated enthalpies, it put some halides 0.05 to 0.27 too low."}, "notes": ["A learned potential took the relaxation's first steps, and DFT finished it. No distortion of lower symmetry was looked for, except any that an order of spins or orbitals brings, so the crystal may be unstable against one.", "The values with spin–orbit coupling rest on a further run, with no atom moved and the spins started along c. All the others leave it out.", "The hull is built from a list of measured and predicted phases of these elements, in the same method. Most of those were relaxed by a learned potential and then loosely by DFT, which in a few left the potential's cell as it was.", "The energies of the metals with a U, and of O₂, F₂ and Cl₂, each have a shift that is fitted to measured formation enthalpies.", "A label such as U1 counts that element's sites, in the structure's order.", "The formation energy is relative to bcc Rb, uranium's fitted energy, Np's fitted energy and O₂'s fitted energy.", "Our list of phases has no other structure of this formula, so none was compared.", "The moments on uranium and neptunium are the spins alone, without the orbital moment, which opposes the spin and is usually as large or larger. The real moments on uranium and neptunium, and their order, may be quite different, or they may vanish.", "Uranium and neptunium have no stable isotopes, so this crystal is radioactive.", "The formation energy isn't corrected for spin–orbit coupling.", "In our tests on UO₂, CeO₂ and CeF₃, the gap in r²SCAN+U was about 1 to 3 eV too narrow (against the measured gaps in Chen and Kaltsoyannis, J. Phys. Chem. C 126, 11426, 2022; Lukens et al., Chemical Science, 2023; and Itoh et al., Journal of Luminescence, 2009).", "With spin–orbit coupling a gap in r²SCAN+U is usually too narrow, so it needn't be nearer the real one than the gap without.", "r²SCAN+U can choose the wrong magnetic order, or give one to a crystal that really has none.", "With a U, an order of the f orbitals can distort a crystal far more than it really does."], "caution": "Some of these results are doubtful; see the notes after them.", "structure": {"cell": {"a": 13.711, "b": 7.985, "c": 7.928, "beta": 124.53}, "sites": [["Rb", "4i", 0.3498, 0, 0.6796], ["U", "2a", 0, 0, 0], ["U", "4e", 0.25, 0.25, 0], ["Np", "2c", 0, 0, 0.5], ["O", "4i", 0.0665, 0, 0.3391], ["O", "4i", 0.3124, 0, 0.0448], ["O", "8j", 0.1232, 0.188, 0.0686], ["O", "8j", 0.135, 0.196, 0.7075]], "relaxed_in": "r²SCAN+U (U = 1 eV on uranium and 1 eV on Np)", "before_relaxation": {"source": "a calculated one from the Alexandria database", "space_group": "R-3m", "cell": {"a": 7.935, "c": 19.327}, "sites": [["Rb", "6c", 0, 0, 0.373], ["U", "9d", 0.5, 0, 0.5], ["Np", "3a", 0, 0, 0], ["O", "18h", 0.1273, 0.8727, 0.1891], ["O", "18h", 0.1278, 0.8722, 0.9384]]}}, "values": {"formation_energy_eV_per_atom": -3.096, "energy_above_hull_meV_per_atom": 55, "band_gap_eV": 1.49, "gap_is_direct": false, "least_direct_gap_eV": 1.5, "density_g_per_cm3": 6.1, "volume_Å3_per_atom": 19.86, "magnetic_order": "ferrimagnetic", "kind_of_order_is_decided_in_this_method": false, "net_moment_μB_per_formula_unit": 1.0, "band_gap_with_spin_orbit_eV": 1.17, "dimensions_of_bonding": 3, "is_polar": false, "nearest_neighbours_Å": {"Np–O": 1.94, "U–O": 1.98, "Rb–O": 3.08}, "neighbours": {"Rb": "6 O at 3.08 to 3.45 Å [1 more O at 3.84 Å]", "U1": "6 O (4 at 2.09 and 2 at 2.30 Å) [UO₆ octahedron, uneven bonds]", "U2": "6 O (2 at 1.98, 2 at 2.12 and 2 at 2.15 Å) [UO₆ octahedron]", "Np": "6 O (2 at 1.94 and 4 at 2.26 Å, the nearest two 180° apart) [NpO₆ octahedron, uneven bonds]", "O1": "1 Np at 1.94 Å, 1 U at 2.30 Å and 1 Rb at 3.24 Å", "O2 and O3": "2 U at 2.09 to 2.15 Å (139 to 141° apart) and 1 Rb at 3.08 to 3.21 Å", "O4": "1 U at 1.98 Å, 1 Np at 2.26 Å and 1 Rb at 3.45 Å"}, "shortest_distances_of_other_pairs_Å": {"U–Np": 3.96, "U–U": 3.97}, "lowest_mixture_of_other_formulas": [{"formula": "Rb4U5O17", "space_group": "Pbcn", "share_of_atoms": 0.722, "formation_energy_eV_per_atom": -3.034, "structure_is_from": "the Materials Project"}, {"formula": "NpO2", "space_group": "Fm-3m", "share_of_atoms": 0.167, "formation_energy_eV_per_atom": -3.662, "structure_is_from": "the Materials Project"}, {"formula": "UO3", "space_group": "I4/mmm", "share_of_atoms": 0.111, "formation_energy_eV_per_atom": -3.15, "structure_is_from": "our own calculations"}], "energy_above_that_mixture_meV_per_atom": 55}, "notes_on_the_results": {"notes": ["The crystal's relaxation moved far from the starting structure.", "The crystal's relaxation began in space group R-3m with 18 atoms in the primitive cell, and didn't keep that symmetry.", "Through its 6 O, each U shares corners with 4 U (U–O–U 139 to 141°) and 2 Np. Through its 6 O, Np shares corners with 6 U. That count leaves out Rb.", "The magnetic order is undecided, since the lowest states are too close to rank with confidence.", "Occupations of the f shells' natural orbitals, out of 1 for each spin, with U = 1 eV on Np and 1 eV on uranium: U2, 0.37, 0.25, 0.24, 0.15, 0.14, 0.11, 0.00 in both spins; U1, majority 0.99, 0.27, 0.26, 0.15, 0.10, 0.07, 0.06 and minority 0.21, 0.20, 0.12, 0.10, 0.07, 0.06, 0.00; Np, majority 0.99 × 2, 0.46, 0.19 × 2, 0.08, 0.06 and minority 0.31, 0.15 × 2, 0.07, 0.06, 0.03, 0.00. These 5f orbitals are found without spin–orbit coupling, which would mix them, so the real states are combinations of them.", "The electrons with a U may settle in several states, and this is the lowest that a search found in this cell. The orbitals with a U have less symmetry than the starting structure, and the atoms were free to follow.", "The band gap runs from the top of the valence bands at the zone-boundary point k = (1, 0, −0.5) in the minority spin to the bottom of the conduction bands at the zone-boundary point k = (0, 0, 0.5) in the other. The least direct gap within one spin lies at the zone-boundary point k = (1, 0, −0.5). Here k is in the reciprocal axes of the conventional cell."]}, "run_times": {"relaxation_and_ground_state": ["The learned potential PET-OMat, first guess at the structure, which DFT may not use (18 atoms): 10 s on 4 vCPUs (Intel Xeon).", "r²SCAN+U single point, 15 runs: from 48 s (18 atoms, 16 k-points, light settings) to 4.2 min (18 atoms, 3×3×3 k-mesh, spin-polarised) on 4 vCPUs (Intel Xeon), summing to 31 min.", "r²SCAN+U single point, 8 runs (spin-polarised): from 44 s (18 atoms, 3×3×3 k-mesh) to 4.0 min (36 atoms, 64 k-points) on 16 vCPUs (Intel Xeon), summing to 15 min.", "r²SCAN+U search for the lowest filling of the orbitals, 3 runs (18 atoms, 2×2×2 k-mesh, spin-polarised, light settings): 55 s to 12 min each on 4 vCPUs (Intel Xeon), summing to 25 min.", "r²SCAN+U relaxation, 3 runs (18 atoms, spin-polarised): from 7.0 min (60 k-points, 7 steps) to 19 min (60 k-points, 22 steps) on 16 vCPUs (Intel Xeon), summing to 34 min.", "r²SCAN+U single point with band energies, 3 runs (18 atoms, spin-polarised): from 23 s (16 k-points, bands at 13 k-points) to 99 s (128 k-points, bands at 39 k-points) on 16 vCPUs (Intel Xeon), summing to 3.2 min.", "r²SCAN+U+SOC single point with band energies, 2 runs (18 atoms, 16 k-points): 96 s (bands at 13 k-points) and 22 min (with a search for the band edges over many further k-points) on 16 vCPUs.", "Together these used 24 vCPU-hours."]}}